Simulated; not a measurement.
{"formula": "Ba2MgF6", "space_group": "P-3m1", "property": "spin–orbit splittings at the band edges", "method": {"name": "r²SCAN with spin–orbit coupling", "program": "dft", "known_error": "In our tests on 11 semiconductors with no atom heavier than tellurium, r²SCAN's split-off energies were typically 5% under the measured ones (in Carrier and Wei, arXiv:cond-mat/0403409), while its gaps are usually too narrow, and its spin splittings have had only one test against measurement (Sakano et al., arXiv:1205.3005)."}, "notes": ["The bands, and so the gap, were made self-consistent with spin–orbit coupling, with no atom moved.", "The crystal has an inversion, which with time reversal keeps every level twofold, so no band's spins are split.", "Coordinates of k are in the reciprocal axes of the conventional cell.", "The remaining notes are on the crystal's structure and ground state.", "The gap of a halide in r²SCAN is typically 25 to 35% too narrow, by our tests."], "values": {"r²SCAN_gap_without_the_coupling_eV": 8.22, "r²SCAN_gap_with_the_coupling_eV": 8.2, "valence_top_at": "Γ", "conduction_bottom_at": "near k = (0, 0.04, 0.35)", "valence_spin_splitting_meV": 0, "valence_spin_splitting_coefficient_α_eV_Å": 0, "conduction_spin_splitting_meV": 0, "conduction_spin_splitting_coefficient_α_eV_Å": 0}, "structure": {"cell": {"a": 5.747, "c": 4.491}, "sites": [["Ba", "2d", "1/3", "2/3", 0.2716], ["Mg", "1a", 0, 0, 0], ["F", "6i", 0.1696, 0.8304, 0.7684]], "relaxed_in": "r²SCAN", "starting_structure": "a calculated one from the Open Quantum Materials Database"}, "ground_state": {"method": "r²SCAN", "program": "dft", "energy_above_hull_meV_per_atom": 7, "magnetic_order": "none"}, "notes_on_the_results": {"notes": ["Without the coupling, neither edge is a threefold level that lies clear of the other bands, so no split-off energy is given."]}, "run_times": {"this_property": ["r²SCAN+SOC single point with band energies (9 atoms, 80 k-points, with a search for the band edges over many further k-points): 6 s on 16 vCPUs (AMD EPYC)."]}}